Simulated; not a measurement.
{"formula": "CaAuAl3", "space_group": "I4mm", "property": "Bader charges", "method": {"name": "r²SCAN, with Bader's analysis of the density", "program": "our DFT code", "known_error": "In our tests on over 100 crystals, our DFT code's and VASP's mean charges of an element differed by 0.01 e in the median, and by about 0.3 e at most, in perchlorates, where our DFT code's match a calculation with all the electrons."}, "notes": ["Sites are numbered by element in the order of the structure's list, and are given only where an element's atoms differ by 0.05 e or more.", "A Bader charge is not an oxidation state: in a salt it's usually smaller, and in an alloy it also counts how the atoms share the space.", "Our own script averages the atoms' charges, and gives any maximum of the density on a bond between two like atoms of a non-metal or metalloid to those atoms.", "Electrons between the atoms, as in an electride, count as an atom's unless the density has a maximum there.", "The values leave out spin–orbit coupling."], "values": {"mean_charges_e": {"Ca": 1.41, "Au": -2.91, "Al": 0.5}, "charges_of_unlike_sites_e": {"Al1": -0.15, "Al2": 0.83}, "mean_basin_volumes_Å3": {"Ca": 14.2, "Au": 36.9, "Al": 16.5}}, "structure": {"cell": {"a": 4.182, "c": 11.517}, "sites": [["Ca", "2a", 0, 0, 0], ["Au", "2a", 0, 0, 0.3903], ["Al", "2a", 0, 0, 0.6095], ["Al", "4b", 0, 0.5, 0.2547]], "relaxed_in": "r²SCAN", "starting_structure": "a calculated one from the Materials Project"}, "ground_state": {"method": "r²SCAN", "program": "our DFT code", "energy_above_hull_meV_per_atom": 0, "magnetic_order": "none"}, "run_times": {"this_property": ["Our DFT code, r²SCAN single point with Bader charges (5 atoms, 864 k-points): 15 s on 4 vCPUs (AMD EPYC)."]}}